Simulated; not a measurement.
{"formula": "V4SbTe8", "space_group": "F-43m", "property": "magnetic moments under pressure", "method": {"name": "r²SCAN+rVV10, from cells of slightly less and more volume with the shape and atoms relaxed, at 0 K", "program": "dft", "known_error": "In our tests of r²SCAN on three strongly magnetic metals, the net moment's fall with pressure was within 12% of the measured one in two of them, but three times too small in YFe₂, and in 29 crystals whose d ln m/d ln V was 1 or more, another meta-GGA found no magnetic order in half, and typically differed by a factor of two in the rest."}, "notes": ["The values leave out spin–orbit coupling.", "The remaining notes are on the crystal's structure and ground state.", "r²SCAN+rVV10 can give a metal moments that are too large, or that the real one lacks, and can choose the wrong order."], "caution": "Some of these results are doubtful; see the notes after them.", "values": {"log_moment_slope_with_log_volume": 0.44, "hydrostatic_bulk_modulus_GPa": 46.1}, "structure": {"cell": {"a": 11.331}, "sites": [["V", "16e", 0.3917, 0.3917, 0.3917], ["Sb", "4a", 0, 0, 0], ["Te", "16e", 0.1443, 0.1443, 0.1443], ["Te", "16e", 0.6277, 0.6277, 0.6277]], "relaxed_in": "r²SCAN+rVV10", "starting_structure": "a calculated one from the Alexandria database"}, "ground_state": {"method": "r²SCAN+rVV10", "program": "dft", "energy_above_hull_meV_per_atom": 83, "magnetic_order": "ferromagnetic"}, "notes_on_the_results": {"notes": ["With 2% less and more volume (steps of 0.02 in ln V), and the shape and atoms relaxed, in the same magnetic order, the pressure changes by +0.97 and −0.88 GPa, which is a bulk modulus of 46.1 GPa.", "The integral of the spin density's size, which is 0.88 μB per atom, changes by −0.89% when squeezed and by +0.88% when stretched, so d ln m/d ln V is 0.44. The net moment changes by 0.000 and −0.001 μB per formula unit.", "Its elastic constants didn't settle whether the structure is mechanically stable, and these results are for it with its symmetry kept."]}, "run_times": {"this_property": ["r²SCAN+rVV10 relaxation in a fixed cell, 3 runs (13 atoms, 6×6×6 k-mesh, spin-polarised): from 18 s (4 steps) to 38 s (3 steps) on 16 vCPUs, summing to 77 s."]}}